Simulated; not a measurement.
{"formula": "MnB2O4", "space_group": "C2/c", "property": "dielectric response", "method": {"name": "r²SCAN+U (U = 1.7 eV on Mn) finite displacements for the vibrations and the Born charges, by forces and Berry phases, and HSE06 perturbation theory for the electronic permittivity, at 0 K, in its magnetic order", "program": "dft", "known_error": "In our tests of this method on magnetic insulators in which HSE06 gave a value, most of them with a U, the electronic permittivity was typically 5% from the measured one (12 crystals, whose mean errors reached 10%), and the static one typically 7% (15, many measured at room temperature, whose mean errors reached 21%)."}, "notes": ["Perturbation theory here doesn't take r²SCAN with spin, so the electronic permittivity is HSE06's, on the same structure.", "The indices and the reflectance, at normal incidence, hold well below the gap and above the vibrations, and the polarisability is by Clausius and Mossotti's relation. A single permittivity is a mean over directions, and the single index and the reflectance follow from the mean electronic permittivity. The principal indices are listed lowest first, and the birefringence is their spread.", "Tensors have x along a and y in the plane of a and b, and a Born tensor is that of the atom at its site's listed position, with a row for each direction of the field. An element's sites are numbered in the structure's order.", "The listed frequencies are harmonic, at Γ and transverse, with each degenerate set given once. Stability away from Γ wasn't calculated.", "The remaining notes are on the crystal's structure and ground state.", "In our tests on oxides of divalent Mn or Ni, the gap in r²SCAN with a U was mostly too narrow, by up to 1.8 eV.", "r²SCAN+U can choose the wrong magnetic order, or give one to a crystal that really has none."], "caution": "The crystal's structure or ground state is in some doubt; see the notes after the results.", "values": {"static_permittivity": 10.4, "electronic_permittivity": 3.19, "ionic_permittivity": 7.24, "refractive_index": 1.79, "principal_refractive_indices": [1.773, 1.783, 1.801], "birefringence": 0.027, "reflectance_below_the_gap": 0.08, "electronic_polarisability_Å3_per_formula_unit": 5.95, "static_permittivity_tensor": [[9.81, 0, 1.43], [0, 12.8, 0], [1.43, 0, 8.7]], "electronic_permittivity_tensor": [[3.18, 0, 0.01], [0, 3.24, 0], [0.01, 0, 3.15]], "born_charges_e": [{"site": "Mn", "mean": 2.51, "tensor": [[2.71, 0, 0.01], [0, 2.5, 0], [0.07, 0, 2.3]]}, {"site": "B", "mean": 2.45, "tensor": [[2.19, -0.26, -0.03], [-0.3, 2.59, -0.18], [-0.07, -0.1, 2.56]]}, {"site": "O1", "mean": -1.82, "tensor": [[-1.34, -0.4, 0.12], [-0.42, -1.83, 0.34], [0.12, 0.29, -2.3]]}, {"site": "O2", "mean": -1.88, "tensor": [[-2.21, -0.24, -0.09], [-0.24, -2.01, 0.19], [-0.09, 0.1, -1.41]]}], "infrared_active_frequencies_cm-1": [166, 187, 235, 328, 370, 377, 436, 485, 640, 694, 728, 786, 934, 944, 973, 989, 1001, 1088], "permittivity_that_each_adds": [2.29, 1.76, 0.98, 0.06, 0.12, 0.02, 0.11, 0.0, 0.03, 0.05, 0.1, 0.53, 0.02, 0.05, 0.38, 0.15, 0.53, 0.05], "other_optical_frequencies_cm-1": [142, 169, 207, 260, 327, 393, 409, 436, 551, 586, 600, 630, 650, 710, 788, 848, 858, 968, 1066, 1112, 1134], "highest_polar_longitudinal_frequency_cm-1": 1244}, "structure": {"cell": {"a": 9.625, "b": 5.806, "c": 4.451, "beta": 108.15}, "sites": [["Mn", "4e", 0, 0.1756, 0.25], ["B", "8f", 0.1921, 0.392, 0.886], ["O", "8f", 0.145, 0.422, 0.5471], ["O", "8f", 0.1466, 0.1574, 0.971]], "relaxed_in": "r²SCAN+U (U = 1.7 eV on Mn)", "starting_structure": "a calculated one from the Open Quantum Materials Database"}, "ground_state": {"method": "r²SCAN+U", "program": "dft", "energy_above_hull_meV_per_atom": 27, "magnetic_order": "antiferromagnetic"}, "notes_on_the_results": {"notes": ["Of the 7.24 that the ions add to the mean permittivity, 2.29 comes from the vibration at 166 cm⁻¹ (kinetic energy 58% Mn and 35% O), 1.76 from that at 187 cm⁻¹ (56% Mn and 37% O) and 0.98 from that at 235 cm⁻¹ (49% Mn and 45% O). The polar vibrations' mean frequency, weighted by what each adds and taken over inverse squares, is 216 cm⁻¹.", "The lowest optical vibration's kinetic energy is 95% Mn, and the highest one's 62% B and 38% O.", "The structure's symmetry forbids piezoelectricity.", "For comparison, the crystal was relaxed again and calculated wholly in PBEsol, with a U of 3.9 eV on Mn. Its volume there is 0.3% larger. Its gap on the k-mesh is then 4.55 eV. That gives a mean electronic permittivity of 3.44 and a static one of 10.8, with the lowest vibration at 138 cm⁻¹. That relaxation, and any run in PBEsol with phonons or Berry phases, count in this record's times, but not in its values.", "The remaining notes are on the crystal's structure and ground state.", "Another structure of this formula, one from the Materials Project in space group P2_1/c, lies 7 meV per atom below the crystal."]}, "run_times": {"this_property": ["r²SCAN+U finite-difference Γ-point phonons with their ground state (28 atoms, 40 k-points, spin-polarised): 3.7 min on 16 vCPUs (Intel Xeon).", "r²SCAN+U single point with Berry-phase polarisation, 22 runs (28 atoms, 60 k-points, spin-polarised): 8 to 38 s each on 16 vCPUs, summing to 7.7 min.", "HSE06 single point (28 atoms, 12 k-points, spin-polarised): 48 s on 16 vCPUs (Intel Xeon).", "HSE06 DFPT permittivity and Born charges with their ground state (28 atoms, 12 k-points, further k-points of its own for the field's response, spin-polarised): 9.8 min on 16 vCPUs (Intel Xeon).", "PBEsol+U single point (28 atoms, 40 k-points, spin-polarised): 19 s on 4 vCPUs (Intel Xeon).", "PBEsol+U single point (28 atoms, 168 k-points, spin-polarised): 17 s on 16 vCPUs (Intel Xeon).", "PBEsol+U relaxation (28 atoms, 40 k-points, spin-polarised, 5 steps): 9 s on 16 vCPUs (Intel Xeon).", "PBEsol+U single point with band energies, 2 runs (28 atoms, 168 k-points, spin-polarised): 16 s (bands at 20 k-points) and 21 s (bands at 90 k-points) on 16 vCPUs (Intel Xeon).", "PBEsol+U DFPT Γ-point phonons, permittivity and Born charges with their ground state (28 atoms, 40 k-points, further k-points of its own for the field's response, spin-polarised): 45 s on 16 vCPUs (AMD EPYC).", "Together these used 6.3 vCPU-hours."]}}